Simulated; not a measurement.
{"formula": "Ba2CaSi2O6", "space_group": "R-3m", "property": "effective masses", "method": {"name": "r²SCAN without spin–orbit coupling or phonons, as the bare bands' conductivity masses, averaged over each edge's carriers at 300 K", "program": "The DFT code and BoltzTraP2 26.3.1", "known_error": "In our tests against HSE06 with spin–orbit coupling, r²SCAN's mean masses were 8% off for the electrons of 12 semiconductors and 13% off for the holes of nine, which were mostly too light."}, "notes": ["A carrier's mass is the harmonic mean over directions.", "The distance to the next band is the least at one k-point, among the states within 0.1 eV of the edge.", "Coordinates of k are in the reciprocal axes of the conventional cell.", "The remaining notes are on the crystal's structure and ground state.", "The gap in r²SCAN is typically 20 to 30% too narrow, by our tests."], "structure": {"cell": {"a": 5.89, "c": 18.088}, "sites": [["Ba", "6c", 0, 0, 0.2546], ["Ca", "3a", 0, 0, 0], ["Si", "6c", 0, 0, 0.4367], ["O", "18h", 0.15, 0.85, 0.5948]], "relaxed_in": "r²SCAN", "starting_structure": "a calculated one from the Alexandria database"}, "values": {"electron_mass_mₑ": 1.3, "electron_masses_by_direction_mₑ": {"in the ab plane": 2.6, "along c": 0.67}, "electron_density_of_states_mass_mₑ": 3.4, "effective_density_of_conduction_states_at_300_K_per_cm3": 1.6e+20, "conduction_bottom_at": "Γ", "distance_to_the_next_conduction_band_eV": 0.0, "hole_mass_mₑ": 1.3, "hole_masses_by_direction_mₑ": {"in the ab plane": 2.4, "along c": 0.7}, "hole_density_of_states_mass_mₑ": 1.5, "effective_density_of_valence_states_at_300_K_per_cm3": 4.5e+19, "valence_top_at": "zone-boundary point k = (0, 0, 1.5)", "distance_to_the_next_valence_band_eV": 1.32}, "ground_state": {"method": "r²SCAN", "program": "dft", "energy_above_hull_meV_per_atom": 108, "magnetic_order": "none"}, "notes_on_the_results": {"notes": ["Two bands meet at the conduction bottom, to within 5 meV."]}, "run_times": {"this_property": ["r²SCAN single point with band energies, 3 runs (11 atoms, 4×4×4 k-mesh): from 7 s (bands at 1 k-point) to 11 s (bands at 40 k-points) on 4 vCPUs (AMD EPYC), summing to 26 s.", "r²SCAN single point with band energies, 4 runs (11 atoms, 4×4×4 k-mesh): from 8 s (bands at 197 k-points) to 10 s (bands at 320 k-points) on 16 vCPUs (AMD EPYC), summing to 35 s.", "BoltzTraP2, band interpolation and Boltzmann transport (11 atoms, 6 bands, 466 irreducible k-points): 18 s on 4 vCPUs (Intel Xeon).", "Together these used 12 vCPU-minutes."]}}